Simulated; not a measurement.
{"material": "amorphous Sr₀.₇Sc₀.₃O₁.₁₅ on 4H-SiC", "family": "amorphous insulators on GaN and silicon carbide", "design": {"channel": "4H-SiC", "host": "Sr", "guest": "Sc", "share": 0.3, "nitrogen": 0}, "what": "one periodic stack of amorphous Sr₀.₇Sc₀.₃O₁.₁₅ and 4H-SiC(0001), with two interfaces", "formula": "Sc14Sr32C120H24O65Si120", "method": "Quenched from the melt with the learned potential PET-MAD, and partly relaxed in r²SCAN with the channel's inner planes held. The barriers use this stack's line-up, HSE06 edges for the channel, and dielectric-dependent PBE0 edges for the vibrating glass. The channel is two mirrored halves, whose backs are capped with hydrogen and face each other across a gap.", "check_against_measurements": {"summary": "Barriers for holes were compared with 18 photoemission values from three groups, mostly of simple oxides on GaN. A change of insulator within one group's values was 0.63 eV off, against 1.03 eV for predicting no change, but among the metal oxides alone it was hardly better than predicting no change. Barriers for electrons failed the same check (1.6 eV off, no better than no change), and oxynitrides, the interface's own dipole and the other properties are unchecked.", "properties": {"barrier for holes": {"bar": "missed, with an error in a change of 0.63 eV, where 0.5 was allowed and predicting no change gives 1.03", "least_change_taken_as_resolved": "0.65 eV"}}, "failed": {"barrier for electrons": "an error in a change of 1.63 eV, against a bar of 0.50 and 1.60 for predicting no change"}}, "known_limit": "Against 12 measured cases on GaN and SiC, ten of this method's conduction edges were within about 0.8 eV, as often high as low. MgO's was about 3 eV too low, and that of an oxide of Al and Ti 1.5 eV too high. So a change in the barrier for electrons between insulators was no better than predicting none.", "caveats": ["By our own rule, a cell is partly crystallised if its cations' strongest Bragg peak is over half a perfect crystal's. Glassy ones have 0.15 to 0.4 of it, and some lie between.", "The hybrid's gaps of these glasses can miss those of real films by about 2 eV either way. Silica's is 9.9 eV against a measured 8.9 (Afanas'ev and Stesmans, 2000), and MgO's barriers on GaN are 2.3 eV for holes and 0.1 for electrons, against a measured 1.2 and 2.8 (Supardan and colleagues, 2019)."], "quench_ps": 13.8, "partly_crystallised": false, "strongest_bragg_peak_of_the_cations": 0.365, "barriers_ev": {"electrons": -0.635, "holes": 2.298}, "r2scan_gap_at_one_k_point_ev": 1.757, "largest_force_left_ev_angstrom": 0.229, "structure_from_learned_potential": {"lattice_angstrom": [[9.228, 5.328, 0.0], [-9.228, 5.328, 0.0], [0.0, 0.0, 50.043]], "sites_fractional": [["Si", 1.0, 0.5051, 0.549], ["Si", 0.1638, 0.8337, 0.5476], ["Si", 0.9977, 0.0031, 0.5464], ["Si", 0.1622, 0.3345, 0.5478], ["Si", 0.3304, 0.6714, 0.5488], ["Si", 0.3302, 0.1712, 0.5482], ["Si", 0.505, 0.501, 0.5482], ["Si", 0.6672, 0.8319, 0.5491], ["Si", 0.4962, 0.0012, 0.5484], ["Si", 0.6677, 0.3371, 0.5483], ["Si", 0.8328, 0.6669, 0.5457], ["Si", 0.8289, 0.164, 0.5476], ["C", 0.1655, 0.6691, 0.5348], ["C", 0.3312, 0.0027, 0.536], ["C", 0.1647, 0.1692, 0.5348], ["C", 0.3341, 0.5022, 0.5367], ["C", 0.5009, 0.836, 0.5362], ["C", 0.4994, 0.3333, 0.5352], ["C", 0.6662, 0.6682, 0.5348], ["C", 0.8303, 0.9989, 0.5349], ["C", 0.6635, 0.1675, 0.5357], ["C", 0.8328, 0.5006, 0.5347], ["C", 0.9992, 0.8362, 0.5346], ["C", 0.9962, 0.3343, 0.5357], ["Si", 0.1663, 0.6668, 0.4975], ["Si", 0.3332, 0.0005, 0.4977], ["Si", 0.1665, 0.1673, 0.4972], ["Si", 0.3335, 0.5005, 0.4981], ["Si", 0.5003, 0.8339, 0.4979], ["Si", 0.4999, 0.3333, 0.4975], ["Si", 0.6661, 0.667, 0.4973], ["Si", 0.8324, 0.9995, 0.4973], ["Si", 0.6659, 0.1668, 0.4977], ["Si", 0.8333, 0.4996, 0.4973], ["Si", 0.0, 0.8338, 0.497], ["Si", 0.9993, 0.3337, 0.4978], ["C", 0.1667, 0.5, 0.4848], ["C", 0.3333, 0.8333, 0.4848], ["C", 0.1667, 1.0, 0.4848], ["C", 0.3333, 0.3333, 0.4848], ["C", 0.5, 0.6667, 0.4848], ["C", 0.5, 0.1667, 0.4848], ["C", 0.6667, 0.5, 0.4848], ["C", 0.8333, 0.8333, 0.4848], ["C", 0.6667, 1.0, 0.4848], ["C", 0.8333, 0.3333, 0.4848], ["C", 0.0, 0.6667, 0.4848], ["C", 0.0, 0.1667, 0.4848], ["Si", 0.1667, 0.5, 0.447], ["Si", 0.3333, 0.8333, 0.447], ["Si", 0.1667, 1.0, 0.447], ["Si", 0.3333, 0.3333, 0.447], ["Si", 0.5, 0.6667, 0.447], ["Si", 0.5, 0.1667, 0.447], ["Si", 0.6667, 0.5, 0.447], ["Si", 0.8333, 0.8333, 0.447], ["Si", 0.6667, 1.0, 0.447], ["Si", 0.8333, 0.3333, 0.447], ["Si", 0.0, 0.6667, 0.447], ["Si", 0.0, 0.1667, 0.447], ["C", 0.1667, 0.6667, 0.4344], ["C", 0.3333, 0.0, 0.4344], ["C", 0.1667, 0.1667, 0.4344], ["C", 0.3333, 0.5, 0.4344], ["C", 0.5, 0.8333, 0.4344], ["C", 0.5, 0.3333, 0.4344], ["C", 0.6667, 0.6667, 0.4344], ["C", 0.8333, 0.0, 0.4344], ["C", 0.6667, 0.1667, 0.4344], ["C", 0.8333, 0.5, 0.4344], ["C", 0.0, 0.8333, 0.4344], ["C", 0.0, 0.3333, 0.4344], ["Si", 0.1667, 0.6667, 0.3967], ["Si", 0.3333, 0.0, 0.3967], ["Si", 0.1667, 0.1667, 0.3967], ["Si", 0.3333, 0.5, 0.3967], ["Si", 0.5, 0.8333, 0.3967], ["Si", 0.5, 0.3333, 0.3967], ["Si", 0.6667, 0.6667, 0.3967], ["Si", 0.8333, 0.0, 0.3967], ["Si", 0.6667, 0.1667, 0.3967], ["Si", 0.8333, 0.5, 0.3967], ["Si", 0.0, 0.8333, 0.3967], ["Si", 0.0, 0.3333, 0.3967], ["C", 1.0, 0.5, 0.3842], ["C", 0.1667, 0.8333, 0.3842], ["C", 0.0, 0.0, 0.3842], ["C", 0.1667, 0.3333, 0.3842], ["C", 0.3333, 0.6667, 0.3842], ["C", 0.3333, 0.1667, 0.3842], ["C", 0.5, 0.5, 0.3842], ["C", 0.6667, 0.8333, 0.3842], ["C", 0.5, 1.0, 0.3842], ["C", 0.6667, 0.3333, 0.3842], ["C", 0.8333, 0.6667, 0.3842], ["C", 0.8333, 0.1667, 0.3842], ["Si", 1.0, 0.5, 0.3464], ["Si", 0.1667, 0.8333, 0.3464], ["Si", 0.0, 0.0, 0.3464], ["Si", 0.1667, 0.3333, 0.3464], ["Si", 0.3333, 0.6667, 0.3464], ["Si", 0.3333, 0.1667, 0.3464], ["Si", 0.5, 0.5, 0.3464], ["Si", 0.6667, 0.8333, 0.3464], ["Si", 0.5, 1.0, 0.3464], ["Si", 0.6667, 0.3333, 0.3464], ["Si", 0.8333, 0.6667, 0.3464], ["Si", 0.8333, 0.1667, 0.3464], ["C", 0.1667, 0.6667, 0.3338], ["C", 0.3333, 0.0, 0.3338], ["C", 0.1667, 0.1667, 0.3338], ["C", 0.3333, 0.5, 0.3338], ["C", 0.5, 0.8333, 0.3338], ["C", 0.5, 0.3333, 0.3338], ["C", 0.6667, 0.6667, 0.3338], ["C", 0.8333, 0.0, 0.3338], ["C", 0.6667, 0.1667, 0.3338], ["C", 0.8333, 0.5, 0.3338], ["C", 0.0, 0.8333, 0.3338], ["C", 0.0, 0.3333, 0.3338], ["H", 0.1667, 0.6667, 0.3124], ["H", 0.3333, 0.0, 0.3124], ["H", 0.1667, 0.1667, 0.3124], ["H", 0.3333, 0.5, 0.3124], ["H", 0.5, 0.8333, 0.3124], ["H", 0.5, 0.3333, 0.3124], ["H", 0.6667, 0.6667, 0.3124], ["H", 0.8333, 0.0, 0.3124], ["H", 0.6667, 0.1667, 0.3124], ["H", 0.8333, 0.5, 0.3124], ["H", 0.0, 0.8333, 0.3124], ["H", 0.0, 0.3333, 0.3124], ["Si", 0.0069, 0.504, 0.0001], ["Si", 0.1708, 0.837, 0.9989], ["Si", 0.9997, 0.0037, 0.0093], ["Si", 0.1709, 0.3413, 0.9994], ["Si", 0.3374, 0.6727, 0.9991], ["Si", 0.3324, 0.1676, 1.0], ["Si", 0.5018, 0.5024, 0.9975], ["Si", 0.6706, 0.8351, 0.9975], ["Si", 0.502, 0.0056, 0.9979], ["Si", 0.6714, 0.339, 0.9992], ["Si", 0.834, 0.6678, 0.9988], ["Si", 0.8391, 0.1762, 0.0006], ["C", 0.1706, 0.6713, 0.0124], ["C", 0.3352, 0.0026, 0.0124], ["C", 0.1674, 0.1721, 0.0131], ["C", 0.3375, 0.5045, 0.012], ["C", 0.5052, 0.8387, 0.0111], ["C", 0.5015, 0.3362, 0.0116], ["C", 0.6682, 0.6684, 0.0114], ["C", 0.8322, 0.0032, 0.0128], ["C", 0.6689, 0.1709, 0.0121], ["C", 0.8383, 0.5046, 0.0123], ["C", 0.001, 0.8356, 0.0123], ["C", 0.0056, 0.3386, 0.0134], ["Si", 0.1679, 0.6676, 0.05], ["Si", 0.3345, 0.0002, 0.0499], ["Si", 0.1678, 0.1688, 0.0513], ["Si", 0.3344, 0.5013, 0.0498], ["Si", 0.5007, 0.834, 0.0494], ["Si", 0.5008, 0.3341, 0.0496], ["Si", 0.6659, 0.6662, 0.0495], ["Si", 0.8315, 0.0001, 0.0511], ["Si", 0.6664, 0.1675, 0.0498], ["Si", 0.8338, 0.5004, 0.05], ["Si", 0.0001, 0.8323, 0.0509], ["Si", 0.0012, 0.335, 0.0505], ["C", 0.1667, 0.5, 0.0628], ["C", 0.3333, 0.8333, 0.0628], ["C", 0.1667, 1.0, 0.0628], ["C", 0.3333, 0.3333, 0.0628], ["C", 0.5, 0.6667, 0.0628], ["C", 0.5, 0.1667, 0.0628], ["C", 0.6667, 0.5, 0.0628], ["C", 0.8333, 0.8333, 0.0628], ["C", 0.6667, 1.0, 0.0628], ["C", 0.8333, 0.3333, 0.0628], ["C", 0.0, 0.6667, 0.0628], ["C", 0.0, 0.1667, 0.0628], ["Si", 0.1667, 0.5, 0.1006], ["Si", 0.3333, 0.8333, 0.1006], ["Si", 0.1667, 1.0, 0.1006], ["Si", 0.3333, 0.3333, 0.1006], ["Si", 0.5, 0.6667, 0.1006], ["Si", 0.5, 0.1667, 0.1006], ["Si", 0.6667, 0.5, 0.1006], ["Si", 0.8333, 0.8333, 0.1006], ["Si", 0.6667, 1.0, 0.1006], ["Si", 0.8333, 0.3333, 0.1006], ["Si", 0.0, 0.6667, 0.1006], ["Si", 0.0, 0.1667, 0.1006], ["C", 0.1667, 0.6667, 0.1132], ["C", 0.3333, 0.0, 0.1132], ["C", 0.1667, 0.1667, 0.1132], ["C", 0.3333, 0.5, 0.1132], ["C", 0.5, 0.8333, 0.1132], ["C", 0.5, 0.3333, 0.1132], ["C", 0.6667, 0.6667, 0.1132], ["C", 0.8333, 0.0, 0.1132], ["C", 0.6667, 0.1667, 0.1132], ["C", 0.8333, 0.5, 0.1132], ["C", 0.0, 0.8333, 0.1132], ["C", 0.0, 0.3333, 0.1132], ["Si", 0.1667, 0.6667, 0.151], ["Si", 0.3333, 0.0, 0.151], ["Si", 0.1667, 0.1667, 0.151], ["Si", 0.3333, 0.5, 0.151], ["Si", 0.5, 0.8333, 0.151], ["Si", 0.5, 0.3333, 0.151], ["Si", 0.6667, 0.6667, 0.151], ["Si", 0.8333, 0.0, 0.151], ["Si", 0.6667, 0.1667, 0.151], ["Si", 0.8333, 0.5, 0.151], ["Si", 0.0, 0.8333, 0.151], ["Si", 0.0, 0.3333, 0.151], ["C", 1.0, 0.5, 0.1634], ["C", 0.1667, 0.8333, 0.1634], ["C", 0.0, 0.0, 0.1634], ["C", 0.1667, 0.3333, 0.1634], ["C", 0.3333, 0.6667, 0.1634], ["C", 0.3333, 0.1667, 0.1634], ["C", 0.5, 0.5, 0.1634], ["C", 0.6667, 0.8333, 0.1634], ["C", 0.5, 1.0, 0.1634], ["C", 0.6667, 0.3333, 0.1634], ["C", 0.8333, 0.6667, 0.1634], ["C", 0.8333, 0.1667, 0.1634], ["Si", 1.0, 0.5, 0.2013], ["Si", 0.1667, 0.8333, 0.2013], ["Si", 0.0, 0.0, 0.2013], ["Si", 0.1667, 0.3333, 0.2013], ["Si", 0.3333, 0.6667, 0.2013], ["Si", 0.3333, 0.1667, 0.2013], ["Si", 0.5, 0.5, 0.2013], ["Si", 0.6667, 0.8333, 0.2013], ["Si", 0.5, 1.0, 0.2013], ["Si", 0.6667, 0.3333, 0.2013], ["Si", 0.8333, 0.6667, 0.2013], ["Si", 0.8333, 0.1667, 0.2013], ["C", 0.1667, 0.6667, 0.2139], ["C", 0.3333, 0.0, 0.2139], ["C", 0.1667, 0.1667, 0.2139], ["C", 0.3333, 0.5, 0.2139], ["C", 0.5, 0.8333, 0.2139], ["C", 0.5, 0.3333, 0.2139], ["C", 0.6667, 0.6667, 0.2139], ["C", 0.8333, 0.0, 0.2139], ["C", 0.6667, 0.1667, 0.2139], ["C", 0.8333, 0.5, 0.2139], ["C", 0.0, 0.8333, 0.2139], ["C", 0.0, 0.3333, 0.2139], ["H", 0.1667, 0.6667, 0.2352], ["H", 0.3333, 0.0, 0.2352], ["H", 0.1667, 0.1667, 0.2352], ["H", 0.3333, 0.5, 0.2352], ["H", 0.5, 0.8333, 0.2352], ["H", 0.5, 0.3333, 0.2352], ["H", 0.6667, 0.6667, 0.2352], ["H", 0.8333, 0.0, 0.2352], ["H", 0.6667, 0.1667, 0.2352], ["H", 0.8333, 0.5, 0.2352], ["H", 0.0, 0.8333, 0.2352], ["H", 0.0, 0.3333, 0.2352], ["O", 0.1929, 0.7336, 0.8804], ["Sr", 0.0062, 0.4027, 0.8247], ["O", 0.8119, 0.1433, 0.5801], ["O", 0.9704, 0.1255, 0.9242], ["Sr", 0.3588, 0.3227, 0.6653], ["O", 0.8157, 0.3071, 0.6924], ["Sr", 0.6727, 0.4239, 0.771], ["O", 0.1921, 0.6031, 0.7925], ["O", 0.8477, 0.7334, 0.6295], ["O", 0.471, 0.9709, 0.7834], ["O", 0.1735, 0.4606, 0.9138], ["Sr", 0.3514, 0.3768, 0.7346], ["O", 0.7079, 0.1225, 0.632], ["O", 0.1779, 0.1386, 0.6972], ["Sr", 0.3748, 0.5184, 0.8069], ["Sr", 0.6684, 0.7384, 0.72], ["O", 0.8368, 0.6696, 0.5784], ["O", 0.7095, 0.8026, 0.6707], ["O", 0.5287, 0.503, 0.5806], ["Sr", 0.001, 0.9192, 0.6673], ["O", 0.1527, 0.3257, 0.5806], ["O", 0.4684, 0.284, 0.8869], ["O", 0.7879, 0.2777, 0.7952], ["Sc", 0.0396, 0.5392, 0.895], ["O", 0.181, 0.5016, 0.724], ["O", 0.3211, 0.1812, 0.5811], ["Sc", 0.705, 0.5238, 0.6056], ["Sc", 0.3683, 0.0818, 0.766], ["Sr", 0.3545, 0.4611, 0.8766], ["O", 0.1783, 0.3497, 0.9668], ["Sr", 0.3557, 0.52, 0.6063], ["O", 0.5245, 0.0356, 0.9037], ["Sc", 0.0979, 0.7261, 0.7799], ["Sr", 0.3494, 0.0247, 0.6989], ["O", 0.2128, 0.8682, 0.7486], ["Sc", 0.8616, 0.5042, 0.9459], ["Sr", 0.9838, 0.7705, 0.8664], ["O", 0.1411, 0.9952, 0.6253], ["Sr", 0.4244, 0.7368, 0.6792], ["Sr", 0.5775, 0.8483, 0.8754], ["O", 0.3382, 0.6756, 0.9663], ["Sr", 0.0344, 0.2893, 0.6946], ["O", 0.8422, 0.6682, 0.9663], ["Sr", 0.0827, 0.9977, 0.9472], ["Sr", 0.6883, 0.1236, 0.7309], ["O", 0.3058, 0.1627, 0.9685], ["Sr", 0.3048, 0.8007, 0.8349], ["O", 0.5003, 0.7997, 0.6295], ["O", 0.1761, 0.3176, 0.8358], ["O", 0.0123, 0.4966, 0.9673], ["Sc", 0.1536, 0.1656, 0.6041], ["Sr", 0.3911, 0.748, 0.7552], ["O", 0.998, 0.0067, 0.5798], ["O", 0.4867, 0.1877, 0.6632], ["Sr", 0.3047, 0.8323, 0.9312], ["Sc", 0.6441, 0.9816, 0.6017], ["Sc", 0.9924, 0.8408, 0.5998], ["O", 0.2248, 0.1545, 0.7672], ["O", 0.6822, 0.3538, 0.9667], ["Sc", 0.694, 0.2469, 0.6599], ["O", 0.5322, 0.8807, 0.7176], ["O", 0.8558, 0.1857, 0.9689], ["O", 0.9045, 0.7628, 0.7066], ["Sr", 0.2806, 0.8077, 0.6162], ["O", 0.5001, 0.5152, 0.6973], ["O", 0.4747, 0.2257, 0.7989], ["Sr", 0.0193, 0.1042, 0.8798], ["O", 0.6941, 0.847, 0.9655], ["Sr", 0.4936, 0.1853, 0.6114], ["O", 0.4316, 0.6613, 0.8447], ["Sr", 0.0601, 0.6606, 0.7132], ["O", 0.9175, 0.6268, 0.9122], ["O", 0.2482, 0.0189, 0.9156], ["O", 0.2303, 0.7958, 0.6753], ["Sr", 0.4802, 0.2128, 0.9371], ["Sc", 0.6623, 0.7528, 0.6343], ["Sr", 0.6892, 0.2738, 0.8795], ["O", 0.9319, 0.5671, 0.7603], ["O", 0.3253, 0.6822, 0.5808], ["Sc", 0.3522, 0.0666, 0.8821], ["O", 0.1663, 0.2979, 0.6348], ["Sc", 0.0112, 0.31, 0.9401], ["O", 0.154, 0.8353, 0.5802], ["Sr", 0.0116, 0.3836, 0.7604], ["O", 0.1745, 0.0216, 0.8606], ["O", 0.5575, 0.5352, 0.6344], ["Sr", 0.0377, 0.0082, 0.737], ["Sr", 0.7247, 0.5641, 0.6734], ["O", 0.9257, 0.4582, 0.8623], ["O", 0.8641, 0.3506, 0.9194], ["O", 0.8155, 0.867, 0.8834], ["Sr", 0.2115, 0.1197, 0.8171], ["O", 0.527, 0.051, 0.8461], ["O", 0.0018, 0.5139, 0.581], ["Sr", 0.7214, 0.7083, 0.9276], ["O", 0.6717, 0.3479, 0.5811], ["O", 0.5069, 0.2091, 0.739], ["Sc", 0.5878, 0.1296, 0.8091], ["O", 0.501, 0.0137, 0.9656], ["Sr", 0.9355, 0.3318, 0.6107], ["Sc", 0.3503, 0.535, 0.9428], ["O", 0.6738, 0.8328, 0.5823], ["O", 0.7511, 0.4154, 0.6356], ["O", 0.4833, 0.6482, 0.9122], ["O", 0.5088, 0.5801, 0.7632], ["O", 0.1598, 0.8368, 0.9671], ["O", 0.4909, 0.0017, 0.5823], ["Sr", 0.6964, 0.0312, 0.9367], ["O", 0.9281, 0.1593, 0.7345], ["O", 0.4973, 0.5059, 0.9647], ["O", 0.0991, 0.8219, 0.8128]]}, "structure_after_r2scan": {"lattice_angstrom": [[9.228, 5.328, 0.0], [-9.228, 5.328, 0.0], [0.0, 0.0, 50.043]], "sites_fractional": [["Si", 0.9994, 0.503, 0.5493], ["Si", 0.1649, 0.8313, 0.5476], ["Si", 0.9971, 1.0, 0.5465], ["Si", 0.1619, 0.3313, 0.5481], ["Si", 0.3308, 0.6668, 0.5486], ["Si", 0.3303, 0.169, 0.548], ["Si", 0.5066, 0.4988, 0.5478], ["Si", 0.6676, 0.8292, 0.5482], ["Si", 0.4977, 0.9976, 0.5485], ["Si", 0.6673, 0.3334, 0.5475], ["Si", 0.8324, 0.6645, 0.5455], ["Si", 0.8288, 0.162, 0.5475], ["C", 0.1658, 0.6666, 0.5351], ["C", 0.3324, 0.0007, 0.5364], ["C", 0.1644, 0.1664, 0.535], ["C", 0.3342, 0.4987, 0.5368], ["C", 0.5004, 0.8326, 0.536], ["C", 0.4991, 0.3305, 0.535], ["C", 0.6667, 0.666, 0.5343], ["C", 0.831, 0.9975, 0.5348], ["C", 0.6635, 0.1645, 0.5355], ["C", 0.8328, 0.4984, 0.5346], ["C", 0.9998, 0.8339, 0.5347], ["C", 0.9966, 0.3326, 0.536], ["Si", 0.1663, 0.6664, 0.4976], ["Si", 0.3336, 0.0002, 0.4978], ["Si", 0.1663, 0.1668, 0.4973], ["Si", 0.3335, 0.4998, 0.4981], ["Si", 0.5002, 0.8334, 0.4979], ["Si", 0.4997, 0.3327, 0.4974], ["Si", 0.6662, 0.6666, 0.497], ["Si", 0.8327, 0.9994, 0.4972], ["Si", 0.6658, 0.1661, 0.4976], ["Si", 0.8334, 0.4993, 0.4972], ["Si", 0.0001, 0.8334, 0.4971], ["Si", 0.9993, 0.3334, 0.4979], ["C", 0.1667, 0.5, 0.4848], ["C", 0.3333, 0.8333, 0.4848], ["C", 0.1667, 1.0, 0.4848], ["C", 0.3333, 0.3333, 0.4848], ["C", 0.5, 0.6667, 0.4848], ["C", 0.5, 0.1667, 0.4848], ["C", 0.6667, 0.5, 0.4848], ["C", 0.8333, 0.8333, 0.4848], ["C", 0.6667, 1.0, 0.4848], ["C", 0.8333, 0.3333, 0.4848], ["C", 0.0, 0.6667, 0.4848], ["C", 0.0, 0.1667, 0.4848], ["Si", 0.1667, 0.5, 0.447], ["Si", 0.3333, 0.8333, 0.447], ["Si", 0.1667, 1.0, 0.447], ["Si", 0.3333, 0.3333, 0.447], ["Si", 0.5, 0.6667, 0.447], ["Si", 0.5, 0.1667, 0.447], ["Si", 0.6667, 0.5, 0.447], ["Si", 0.8333, 0.8333, 0.447], ["Si", 0.6667, 1.0, 0.447], ["Si", 0.8333, 0.3333, 0.447], ["Si", 0.0, 0.6667, 0.447], ["Si", 0.0, 0.1667, 0.447], ["C", 0.1667, 0.6667, 0.4344], ["C", 0.3333, 0.0, 0.4344], ["C", 0.1667, 0.1667, 0.4344], ["C", 0.3333, 0.5, 0.4344], ["C", 0.5, 0.8333, 0.4344], ["C", 0.5, 0.3333, 0.4344], ["C", 0.6667, 0.6667, 0.4344], ["C", 0.8333, 0.0, 0.4344], ["C", 0.6667, 0.1667, 0.4344], ["C", 0.8333, 0.5, 0.4344], ["C", 0.0, 0.8333, 0.4344], ["C", 0.0, 0.3333, 0.4344], ["Si", 0.1667, 0.6667, 0.3967], ["Si", 0.3333, 0.0, 0.3967], ["Si", 0.1667, 0.1667, 0.3967], ["Si", 0.3333, 0.5, 0.3967], ["Si", 0.5, 0.8333, 0.3967], ["Si", 0.5, 0.3333, 0.3967], ["Si", 0.6667, 0.6667, 0.3967], ["Si", 0.8333, 0.0, 0.3967], ["Si", 0.6667, 0.1667, 0.3967], ["Si", 0.8333, 0.5, 0.3967], ["Si", 0.0, 0.8333, 0.3967], ["Si", 0.0, 0.3333, 0.3967], ["C", 1.0, 0.5, 0.3842], ["C", 0.1667, 0.8333, 0.3842], ["C", 0.0, 0.0, 0.3842], ["C", 0.1667, 0.3333, 0.3842], ["C", 0.3333, 0.6667, 0.3842], ["C", 0.3333, 0.1667, 0.3842], ["C", 0.5, 0.5, 0.3842], ["C", 0.6667, 0.8333, 0.3842], ["C", 0.5, 1.0, 0.3842], ["C", 0.6667, 0.3333, 0.3842], ["C", 0.8333, 0.6667, 0.3842], ["C", 0.8333, 0.1667, 0.3842], ["Si", 1.0, 0.5, 0.3464], ["Si", 0.1667, 0.8333, 0.3464], ["Si", 0.0, 0.0, 0.3464], ["Si", 0.1667, 0.3333, 0.3464], ["Si", 0.3333, 0.6667, 0.3464], ["Si", 0.3333, 0.1667, 0.3464], ["Si", 0.5, 0.5, 0.3464], ["Si", 0.6667, 0.8333, 0.3464], ["Si", 0.5, 1.0, 0.3464], ["Si", 0.6667, 0.3333, 0.3464], ["Si", 0.8333, 0.6667, 0.3464], ["Si", 0.8333, 0.1667, 0.3464], ["C", 0.1667, 0.6667, 0.3338], ["C", 0.3333, 0.0, 0.3338], ["C", 0.1667, 0.1667, 0.3338], ["C", 0.3333, 0.5, 0.3338], ["C", 0.5, 0.8333, 0.3338], ["C", 0.5, 0.3333, 0.3338], ["C", 0.6667, 0.6667, 0.3338], ["C", 0.8333, 0.0, 0.3338], ["C", 0.6667, 0.1667, 0.3338], ["C", 0.8333, 0.5, 0.3338], ["C", 0.0, 0.8333, 0.3338], ["C", 0.0, 0.3333, 0.3338], ["H", 0.1667, 0.6667, 0.3124], ["H", 0.3333, 0.0, 0.3124], ["H", 0.1667, 0.1667, 0.3124], ["H", 0.3333, 0.5, 0.3124], ["H", 0.5, 0.8333, 0.3124], ["H", 0.5, 0.3333, 0.3124], ["H", 0.6667, 0.6667, 0.3124], ["H", 0.8333, 0.0, 0.3124], ["H", 0.6667, 0.1667, 0.3124], ["H", 0.8333, 0.5, 0.3124], ["H", 0.0, 0.8333, 0.3124], ["H", 0.0, 0.3333, 0.3124], ["Si", 0.0046, 0.4995, 0.9997], ["Si", 0.1693, 0.8339, 0.9992], ["Si", 0.9976, 0.0001, 0.0098], ["Si", 0.1675, 0.3356, 0.9996], ["Si", 0.3353, 0.6684, 0.9987], ["Si", 0.3314, 0.164, 0.0001], ["Si", 0.4998, 0.4984, 0.9978], ["Si", 0.6694, 0.8308, 0.9977], ["Si", 0.4993, 0.0009, 0.9981], ["Si", 0.6675, 0.3337, 0.9992], ["Si", 0.8321, 0.6629, 0.9987], ["Si", 0.836, 0.1708, 0.0007], ["C", 0.1688, 0.6675, 0.0121], ["C", 0.3338, 0.9995, 0.0126], ["C", 0.1663, 0.1683, 0.0132], ["C", 0.335, 0.5007, 0.0117], ["C", 0.5031, 0.8345, 0.0109], ["C", 0.4996, 0.3328, 0.0117], ["C", 0.667, 0.6646, 0.0113], ["C", 0.8303, 0.9995, 0.0131], ["C", 0.6666, 0.1668, 0.012], ["C", 0.836, 0.4998, 0.012], ["C", 0.9991, 0.832, 0.0122], ["C", 0.003, 0.3344, 0.0131], ["Si", 0.1677, 0.6669, 0.0498], ["Si", 0.3344, 0.9997, 0.0499], ["Si", 0.1675, 0.1681, 0.0514], ["Si", 0.3337, 0.5007, 0.0497], ["Si", 0.5003, 0.8331, 0.0492], ["Si", 0.5005, 0.3334, 0.0496], ["Si", 0.6657, 0.6654, 0.0494], ["Si", 0.8311, 0.9995, 0.0512], ["Si", 0.6661, 0.1669, 0.0498], ["Si", 0.8333, 0.4995, 0.0498], ["Si", 0.9996, 0.8318, 0.051], ["Si", 0.0008, 0.3344, 0.0504], ["C", 0.1667, 0.5, 0.0628], ["C", 0.3333, 0.8333, 0.0628], ["C", 0.1667, 1.0, 0.0628], ["C", 0.3333, 0.3333, 0.0628], ["C", 0.5, 0.6667, 0.0628], ["C", 0.5, 0.1667, 0.0628], ["C", 0.6667, 0.5, 0.0628], ["C", 0.8333, 0.8333, 0.0628], ["C", 0.6667, 1.0, 0.0628], ["C", 0.8333, 0.3333, 0.0628], ["C", 0.0, 0.6667, 0.0628], ["C", 0.0, 0.1667, 0.0628], ["Si", 0.1667, 0.5, 0.1006], ["Si", 0.3333, 0.8333, 0.1006], ["Si", 0.1667, 1.0, 0.1006], ["Si", 0.3333, 0.3333, 0.1006], ["Si", 0.5, 0.6667, 0.1006], ["Si", 0.5, 0.1667, 0.1006], ["Si", 0.6667, 0.5, 0.1006], ["Si", 0.8333, 0.8333, 0.1006], ["Si", 0.6667, 1.0, 0.1006], ["Si", 0.8333, 0.3333, 0.1006], ["Si", 0.0, 0.6667, 0.1006], ["Si", 0.0, 0.1667, 0.1006], ["C", 0.1667, 0.6667, 0.1132], ["C", 0.3333, 0.0, 0.1132], ["C", 0.1667, 0.1667, 0.1132], ["C", 0.3333, 0.5, 0.1132], ["C", 0.5, 0.8333, 0.1132], ["C", 0.5, 0.3333, 0.1132], ["C", 0.6667, 0.6667, 0.1132], ["C", 0.8333, 0.0, 0.1132], ["C", 0.6667, 0.1667, 0.1132], ["C", 0.8333, 0.5, 0.1132], ["C", 0.0, 0.8333, 0.1132], ["C", 0.0, 0.3333, 0.1132], ["Si", 0.1667, 0.6667, 0.151], ["Si", 0.3333, 0.0, 0.151], ["Si", 0.1667, 0.1667, 0.151], ["Si", 0.3333, 0.5, 0.151], ["Si", 0.5, 0.8333, 0.151], ["Si", 0.5, 0.3333, 0.151], ["Si", 0.6667, 0.6667, 0.151], ["Si", 0.8333, 0.0, 0.151], ["Si", 0.6667, 0.1667, 0.151], ["Si", 0.8333, 0.5, 0.151], ["Si", 0.0, 0.8333, 0.151], ["Si", 0.0, 0.3333, 0.151], ["C", 1.0, 0.5, 0.1634], ["C", 0.1667, 0.8333, 0.1634], ["C", 0.0, 0.0, 0.1634], ["C", 0.1667, 0.3333, 0.1634], ["C", 0.3333, 0.6667, 0.1634], ["C", 0.3333, 0.1667, 0.1634], ["C", 0.5, 0.5, 0.1634], ["C", 0.6667, 0.8333, 0.1634], ["C", 0.5, 1.0, 0.1634], ["C", 0.6667, 0.3333, 0.1634], ["C", 0.8333, 0.6667, 0.1634], ["C", 0.8333, 0.1667, 0.1634], ["Si", 1.0, 0.5, 0.2013], ["Si", 0.1667, 0.8333, 0.2013], ["Si", 0.0, 0.0, 0.2013], ["Si", 0.1667, 0.3333, 0.2013], ["Si", 0.3333, 0.6667, 0.2013], ["Si", 0.3333, 0.1667, 0.2013], ["Si", 0.5, 0.5, 0.2013], ["Si", 0.6667, 0.8333, 0.2013], ["Si", 0.5, 1.0, 0.2013], ["Si", 0.6667, 0.3333, 0.2013], ["Si", 0.8333, 0.6667, 0.2013], ["Si", 0.8333, 0.1667, 0.2013], ["C", 0.1667, 0.6667, 0.2139], ["C", 0.3333, 0.0, 0.2139], ["C", 0.1667, 0.1667, 0.2139], ["C", 0.3333, 0.5, 0.2139], ["C", 0.5, 0.8333, 0.2139], ["C", 0.5, 0.3333, 0.2139], ["C", 0.6667, 0.6667, 0.2139], ["C", 0.8333, 0.0, 0.2139], ["C", 0.6667, 0.1667, 0.2139], ["C", 0.8333, 0.5, 0.2139], ["C", 0.0, 0.8333, 0.2139], ["C", 0.0, 0.3333, 0.2139], ["H", 0.1667, 0.6667, 0.2352], ["H", 0.3333, 0.0, 0.2352], ["H", 0.1667, 0.1667, 0.2352], ["H", 0.3333, 0.5, 0.2352], ["H", 0.5, 0.8333, 0.2352], ["H", 0.5, 0.3333, 0.2352], ["H", 0.6667, 0.6667, 0.2352], ["H", 0.8333, 0.0, 0.2352], ["H", 0.6667, 0.1667, 0.2352], ["H", 0.8333, 0.5, 0.2352], ["H", 0.0, 0.8333, 0.2352], ["H", 0.0, 0.3333, 0.2352], ["O", 0.18, 0.701, 0.8825], ["Sr", 0.9885, 0.3441, 0.8247], ["O", 0.8104, 0.1405, 0.58], ["O", 0.9535, 0.1011, 0.9235], ["Sr", 0.3493, 0.2629, 0.6641], ["O", 0.8094, 0.2587, 0.6925], ["Sr", 0.6532, 0.3473, 0.769], ["O", 0.1659, 0.5251, 0.7904], ["O", 0.85, 0.7156, 0.6297], ["O", 0.4542, 0.8935, 0.7844], ["O", 0.1635, 0.4384, 0.9144], ["Sr", 0.3296, 0.3103, 0.7338], ["O", 0.7503, 0.0931, 0.6345], ["O", 0.1767, 0.0799, 0.6965], ["Sr", 0.363, 0.4806, 0.8076], ["Sr", 0.6493, 0.6723, 0.7206], ["O", 0.836, 0.6664, 0.5782], ["O", 0.6833, 0.7456, 0.6738], ["O", 0.5353, 0.5005, 0.58], ["Sr", 0.015, 0.8614, 0.6672], ["O", 0.151, 0.3193, 0.581], ["O", 0.458, 0.2545, 0.8844], ["O", 0.7801, 0.2096, 0.7921], ["Sc", 0.025, 0.5063, 0.8954], ["O", 0.1692, 0.4356, 0.7214], ["O", 0.3208, 0.1786, 0.5812], ["Sc", 0.7073, 0.5115, 0.6041], ["Sc", 0.3549, 0.0048, 0.7662], ["Sr", 0.3399, 0.4293, 0.8779], ["O", 0.1709, 0.3357, 0.9667], ["Sr", 0.3614, 0.5093, 0.6063], ["O", 0.4965, 0.0085, 0.9042], ["Sc", 0.0748, 0.6505, 0.7797], ["Sr", 0.3504, 0.9697, 0.6979], ["O", 0.1961, 0.7925, 0.7494], ["Sc", 0.8529, 0.4873, 0.946], ["Sr", 0.9649, 0.7195, 0.8635], ["O", 0.1395, 0.9883, 0.6261], ["Sr", 0.3997, 0.671, 0.6779], ["Sr", 0.5795, 0.8148, 0.8737], ["O", 0.3346, 0.6665, 0.9658], ["Sr", 0.0214, 0.2267, 0.6913], ["O", 0.8414, 0.6587, 0.9661], ["Sr", 0.0733, 0.992, 0.9505], ["Sr", 0.679, 0.0556, 0.7279], ["O", 0.3051, 0.1579, 0.9685], ["Sr", 0.2873, 0.7656, 0.8376], ["O", 0.5001, 0.7747, 0.6303], ["O", 0.1726, 0.2753, 0.8351], ["O", 0.0089, 0.4886, 0.9669], ["Sc", 0.1524, 0.1578, 0.6041], ["Sr", 0.3667, 0.6785, 0.7538], ["O", 0.9968, 0.0001, 0.58], ["O", 0.4836, 0.1261, 0.6605], ["Sr", 0.2826, 0.8081, 0.9316], ["Sc", 0.655, 0.9722, 0.6017], ["Sc", 0.9928, 0.8334, 0.5995], ["O", 0.2148, 0.0826, 0.7663], ["O", 0.6726, 0.3423, 0.9665], ["Sc", 0.6975, 0.2053, 0.6587], ["O", 0.5059, 0.8133, 0.7165], ["O", 0.8482, 0.1728, 0.9688], ["O", 0.8914, 0.7046, 0.7067], ["Sr", 0.2842, 0.7924, 0.6151], ["O", 0.4891, 0.4435, 0.6978], ["O", 0.4651, 0.1507, 0.7985], ["Sr", 0.0313, 0.0523, 0.8829], ["O", 0.6935, 0.8402, 0.9656], ["Sr", 0.4929, 0.1757, 0.6099], ["O", 0.414, 0.623, 0.8456], ["Sr", 0.0373, 0.5911, 0.7123], ["O", 0.9051, 0.5983, 0.9114], ["O", 0.2125, 0.0104, 0.9135], ["O", 0.2051, 0.7433, 0.6744], ["Sr", 0.4732, 0.1948, 0.9372], ["Sc", 0.6616, 0.7299, 0.6365], ["Sr", 0.6785, 0.2354, 0.8783], ["O", 0.9115, 0.4961, 0.7587], ["O", 0.3266, 0.6713, 0.5808], ["Sc", 0.3384, 0.0374, 0.8835], ["O", 0.1769, 0.2909, 0.636], ["Sc", 0.0007, 0.2878, 0.9399], ["O", 0.157, 0.8331, 0.5804], ["Sr", 0.9933, 0.315, 0.7582], ["O", 0.1806, 0.9643, 0.8564], ["O", 0.559, 0.5101, 0.6338], ["Sr", 0.0282, 0.9411, 0.7355], ["Sr", 0.7116, 0.5183, 0.6722], ["O", 0.9177, 0.4244, 0.8616], ["O", 0.8508, 0.3256, 0.9197], ["O", 0.8136, 0.8275, 0.8813], ["Sr", 0.2126, 0.0841, 0.8158], ["O", 0.5623, 0.0074, 0.8457], ["O", 0.9985, 0.5108, 0.5814], ["Sr", 0.7159, 0.6919, 0.9284], ["O", 0.6705, 0.3392, 0.5804], ["O", 0.495, 0.1289, 0.7389], ["Sc", 0.5865, 0.061, 0.8074], ["O", 0.4944, 0.0059, 0.9656], ["Sr", 0.9465, 0.3274, 0.6104], ["Sc", 0.3426, 0.5181, 0.9434], ["O", 0.6758, 0.8275, 0.5812], ["O", 0.7422, 0.3765, 0.6352], ["O", 0.4757, 0.6188, 0.9121], ["O", 0.4874, 0.5135, 0.7628], ["O", 0.1572, 0.834, 0.9674], ["O", 0.4971, 0.9938, 0.5827], ["Sr", 0.6834, 0.0157, 0.9374], ["O", 0.9178, 0.0905, 0.7322], ["O", 0.4948, 0.4995, 0.9649], ["O", 0.0701, 0.7398, 0.813]]}, "definitions": "The barrier for holes is the channel's valence edge less the insulator's, and that for electrons is the insulator's conduction edge less the channel's. By our own rule, the glass's valence edge passes over one filled level for every 20 anions, which in oxides usually puts it 0.2 to 0.7 eV under the highest, and with nitrogen can put it further. Its conduction edge passes over up to as many empty levels that are spread over fewer than ten atoms.", "run_times": ["r²SCAN and HSE06 on the channel's crystal (8 atoms): 8 s on 16 vCPUs (Intel Xeon).", "melt, quench and vibrations of the glass with PET-MAD, 6 runs (101 atoms): 1,729 to 1,789 s each on 4 vCPUs (AMD EPYC).", "r²SCAN relaxation of the glass in the DFT code, 6 runs (101 atoms): 144 to 519 s each on 16 vCPUs (AMD EPYC, Intel Xeon).", "levels of the glass in the DFT code, once with HSE06 and twice with dielectric-dependent PBE0, 6 runs (101 atoms): 299 to 810 s each on 16 vCPUs (AMD EPYC, Intel Xeon).", "melt and quench of the insulator on the channel with PET-MAD, 10 runs (279 atoms): 1,372 to 1,769 s each on 16 vCPUs (AMD EPYC).", "r²SCAN relaxation of the stack in the DFT code, 10 runs (375 atoms): 233 to 799 s each on 16 vCPUs (Intel Xeon)."]}